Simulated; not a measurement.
{"formula": "Rb6AlSb3", "space_group": "P2_1/m", "property": "orbital make-up of the electronic states", "method": {"name": "r²SCAN+rVV10, with Löwdin's projections of the states", "program": "our DFT code", "known_error": "In our tests on 61 crystals, our DFT code and VASP agreed within 0.05 eV on a centre and 1 point on a share nine times in ten, but another choice of orbitals often changes a share by 10 to 60% of itself, and typically moves a centre by 0.1 eV, or by 0.3 for an early metal's d and 0.7 for a metal's p."}, "notes": ["Our DFT code projects the states on free atoms' orbitals, made orthogonal by Löwdin's method, and our own script averages over energy, so counts and shares are approximate.", "A shell's centre is the mean energy of the middle 80% of its filled states, over all its element's atoms, and its marks are the means around their 10% and 90% points. Its count includes its share of the bonds, so a formally empty shell has one too.", "Energies are from the valence-band top, and states are counted down to −17 eV. A shell may have gaps between its marks, so its centre is a mean and needn't be a level. Weight in a distant band can pull a mark far out, and the centre too.", "The shares of the highest filled and the lowest empty state are means over any states that are degenerate with them. Those within 0.3 eV can differ, since a flatter band nearby can outweigh that state.", "These states are calculated without spin–orbit coupling, which would split Rb 4p and Sb 5p.", "The remaining notes are on the crystal's structure and ground state.", "Without spin–orbit coupling, a narrow gap in r²SCAN+rVV10 of a compound of Sb, Te, Hg or Tl can be too wide as well as too narrow."], "caution": "Some of these results are doubtful; see the notes after them.", "values": {"filled_shells": {"Rb 4p": {"electrons_per_atom": 6.0, "centre_eV": -12.44, "lower_mark_eV": -12.8, "upper_mark_eV": -12.1}, "Al 3p": {"electrons_per_atom": 2.1, "centre_eV": null, "lower_mark_eV": null, "upper_mark_eV": -1.4}, "Sb 5s": {"electrons_per_atom": 1.7, "centre_eV": -8.23, "lower_mark_eV": -8.8, "upper_mark_eV": -6.0}, "Sb 5p": {"electrons_per_atom": 4.5, "centre_eV": -1.08, "lower_mark_eV": -2.8, "upper_mark_eV": -0.3}}, "shares_within_0.3_eV_of_the_valence_band_top_percent": {"Sb 5p": 91, "the rest": 9}, "shares_within_0.3_eV_of_the_conduction_band_bottom_percent": {"Sb 5s": 19, "Sb 5p": 11, "Al 3p": 5, "the rest": 65}, "shares_of_the_highest_filled_state_percent": {"Sb 5p": 86, "the rest": 13}, "shares_of_the_lowest_empty_state_percent": {"Sb 5s": 25, "Sb 5p": 5, "the rest": 70}}, "structure": {"cell": {"a": 10.561, "b": 6.207, "c": 12.325, "beta": 100.74}, "sites": [["Rb", "2e", 0.0408, 0.25, 0.0765], ["Rb", "2e", 0.0518, 0.25, 0.4517], ["Rb", "2e", 0.3669, 0.25, 0.9799], ["Rb", "2e", 0.3802, 0.25, 0.328], ["Rb", "2e", 0.4049, 0.25, 0.6334], ["Rb", "2e", 0.7467, 0.25, 0.216], ["Al", "2e", 0.8232, 0.25, 0.7196], ["Sb", "2e", 0.0737, 0.25, 0.7711], ["Sb", "2e", 0.6796, 0.25, 0.8765], ["Sb", "2e", 0.7114, 0.25, 0.5117]], "relaxed_in": "r²SCAN+rVV10", "starting_structure": "a measured one from the Crystallography Open Database"}, "ground_state": {"method": "r²SCAN+rVV10", "program": "our DFT code", "energy_above_hull_meV_per_atom": 0, "magnetic_order": "none"}, "notes_on_the_results": {"notes": ["Part of Al 3p lies far down, among the s bands, which pull its lower mark down to −8.2 eV, and can pull its centre too, which comes out at −3.33 eV, so neither is given as a value.", "The highest energy at which Rb 4p holds most of the states is −11.86 eV, and the next band begins 2.90 eV above that.", "The rest of the states lies in shells that aren't named, such as most elements' outer s, or in no orbital, as between the atoms. At the conduction-band bottom it is so large that the named shells are a poor description. Most metals' empty p shells aren't projected on, so their neighbours' counts and shares take in part of that weight."]}, "run_times": {"this_property": ["Our DFT code, r²SCAN+rVV10 single point with density of states (20 atoms, 45 k-points, 270-point k-mesh for the density of states): 94 s on 16 vCPUs (AMD EPYC)."]}}